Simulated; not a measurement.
{"defect": "a vacancy of N", "passivant": "2 H", "place": "1.4 Å into the GaN from interface 1, the Ga face, (0001), of GaN under Si₃N₄", "stack": "Si₃N₄ on the polar faces of GaN", "series": ["the passivants of one N vacancy (at N133, a vacancy of N) in a stack of Si₃N₄ on the polar faces of GaN, by the passivant", "2 H at the N vacancy of GaN in a stack of Si₃N₄ on the polar faces of GaN, by its depth at interface 1, the Ga face, (0001), of GaN under Si₃N₄", "2 H, at the vacancy that N133 leaves in a stack of Si₃N₄ on the polar faces of Al₀.₂₅Ga₀.₇₅N, and in stacks of the same bonding, by the channel's share of Al"], "model": "The clean cell has 292 atoms and is 11.5 × 11.5 Å in the plane. It repeats 12 Å of GaN and 11 Å of amorphous Si₃N₄, with no vacuum. In the plane the GaN has r²SCAN's lattice constant (a = 3.184 Å). The film is one small network of about 3.0 g/cm³, which stands in for the glass. 10% of its atoms are H, which its band edges and permittivity leave out. Interface 1 has 13 Ga–N bonds to the film. Interface 2 has seven N–Si bonds to the film, with three threefold N atoms left unbonded to it. Both faces' bonding was chosen by counting electrons, to fill every bond and to offset the crystal's polarisation. In r²SCAN the highest filled level, which lies mostly on N in the film, is 0.4 eV over the channel's valence edge. The cell has one twofold N atom, five fourfold N atoms and one fivefold Si atom. The cell is one of 48 networks that were annealed by switching bonds under a model of springs, with 21 H atoms on chosen sorts of site. The learned potential PET-MAD relaxed the lowest, and r²SCAN chose among eight for a low energy, a clean gap, a small field in the channel and a usual density. The cell was aged until 47 anneals and pushes with PET-MAD proposed nothing that r²SCAN put 0.01 eV lower. r²SCAN then relaxed its atoms and its period. A real interface has many local structures, and this is only one.", "method": "Plane-wave PAW DFT in our DFT code, with waves that fade out about a cutoff of 510 eV and end at 561, the one k-point (¼, ¼, ¼) and 0.01 eV of Gaussian smearing. The meta-GGA r²SCAN and the screened hybrid HSE06 each relaxed all the atoms, at a fixed lattice. The learned potential PET-MAD, which knows no charge, relaxed 86 starts of the bare defect and 56 with the passivant, and proposed their forms. Rough neutral single points, and then the relaxed states' orbitals, suggested which charges could be stable with the Fermi level between about 0.0 and 4.8 eV on HSE06's scale below. No charge past ±4 was tried, nor past ±2 in a cell that differs from the clean one only by an O atom or an added H. r²SCAN relaxed the likeliest forms, and any that were built by rule, with the charge +3, +2, +1, 0, −1, −2, −3 or −4 when bare and +3, +2, +1, 0, −1 or −2 with the passivant. In each charge that the bare defect or the passivated one held, it also relaxed any new form among the lowest two that another learned potential found from those forms and 32 or more distortions. For the bare and the passivated defect that search had two rounds, whose starts and forms are counted together, repeats included. The second had more and other distortions, and handed up to twice as many forms to r²SCAN. Since the first binding energies suggested that the two cells had settled differently, each was then also started from the other's stable states, with the passivant taken out or put in as ions. HSE06 relaxed the lowest of them, and further starts. Each charge's lowest state was then solved again with a free spin and a search for lower electronic states. A charge counts only if it stays at the defect, and its periodic images are removed by this study's own solution of Komsa and Pasquarello's model for layered dielectrics. The single points are only of the charges that HSE06 holds. So small a cell can't show a shallow level. A layer's band edges are calculated apart, in the same functional on a k-mesh, and lined up by the potential at its inner atoms. They are the bulk material's, and lack a thin layer's confinement, though a monolayer's are those of the lone sheet. A crystal's have r²SCAN's shift from spin–orbit coupling, which nothing else has, and a glass's lie in the tails of its bands. No energy has vibrations or temperature.", "known_errors": "Against 10 measured activation energies of H₂'s reaction with dangling bonds and of the H's loss, with zero-point terms, HSE06 was 0.35 eV off on average (16% of their size). That missed our marks, but beat predicting no change between like cases. The others' mean misses were: HISS 0.36 eV (17%), r²SCAN 0.39 eV (18%). At the Si and Ge of a channel, its barriers counted from H₂ in the gas were on average 0.33 eV too low (21%), and its energies to free an H atom 0.48 eV too high (18%). Some of the measured barriers count from H₂ dissolved in the oxide, which could move that first error by 0.1 eV (6%) either way. Those are all in Si, SiGe, SiC or SiO₂, and no other material's, passivant's or step's energy was checked. r²SCAN's anharmonic X–H stretches were on average 2.6% from 12 measured ones, some of them on free surfaces. That failed our check, as it did no better between like cases than predicting no change. Against 10 measured levels of dangling bonds at Si and SiC under SiO₂, HSE06 was 0.58 eV off on average (28% of the gap). That failed our check, as it did no better between like cases than predicting no change. On Si its +1/0 levels were on average 0.31 eV too low (28%), and its 0/−1 levels 0.13 eV too high (12%). On SiC those of a C adatom over a second-layer C, which may not be the measured centre, were 2.01 eV too high (62%). On the hollow site, which was tried afterwards, its +1/0 level was 0.43 eV too low (13%), and its 0/−1 level 0.92 eV too high (28%). Against 46 measured levels of main-group defects in bulk crystals, placed in the middle of such stacks' channels, HSE06 gave a value for 43, and was 0.13 eV off on average (7% of the gap). That missed our marks, but beat predicting no change between like cases. Against 24 measured levels of transition metals placed likewise, HSE06 was 0.18 eV off on average (13% of the gap). That passed our check. Against 9 measured levels in insulators, which are less surely assigned, HSE06 gave a value for 7, and was 0.54 eV off on average (8% of the insulator's calculated gap), mostly too low. That missed our marks, but beat predicting no change between like cases. Against 36 measured valence offsets at insulators, HSE06 was 0.73 eV off on average (36% of their size), mostly too low. That missed our marks, but beat predicting no change between like cases. HSE06's isotropic hyperfine couplings were a median of 22% from 9 measured ones. That missed our marks, but beat predicting no change between like cases. This stack's HSE06 barrier for holes from amorphous Si₃N₄ into GaN, at its (0001) face, is 0.10 eV (23%) over the median of 4 laboratories' measurements, which span 1.6 eV. This stack's HSE06 barrier for holes from GaN into amorphous Si₃N₄, at its (000-1) face, is 0.51 eV (11% of the latter layer's calculated gap) under the median of 2 laboratories' measurements. At the nitride's K centre (a dangling bond on Si with three N behind it), HSE06 had the neutral's spin on that Si, as measured, at 6 of 6 sites, and the measured negative U at 2 of 6 sites (with no value at 1). The mean of its two levels was 1.22 eV too low (27% of the gap). This is no independent check. A 4×4 k-mesh moved r²SCAN's formation energies of seven defects by up to 0.03 eV (about 1%) in a stack on Si that is 12 Å wide, and a Si vacancy's by 0.18 eV (about 5%) in one of 11 Å. The search for forms had one round unless the method says two, and it can miss a lower one, above all in a glass. After one round, a harder search put some charge over 0.1 eV lower in r²SCAN in 18 of 70 random defects, by 0.55 eV on average (19% of those formation energies) and up to 1.3. After two, a third round did so in 8 of 50 others, by 0.47 eV on average (23% of those formation energies) and up to 1.0. A state with fewer than two unpaired electrons had our DFT code's light search for lower electronic states, and its standard one lowered none of 180 such states. In 139 defects, VASP's r²SCAN levels on the same structures differed by 0.02 eV on average (0.8% of the first layer's HSE06 gap). In 73 cases drawn at random, a wider search from another seed found a passivated form over 0.1 eV lower in r²SCAN for 21, by up to 3.44 eV (74% of its binding energy). In 69 cases, VASP's r²SCAN binding energy on the same structures differed by 0.03 eV on average (0.5%).", "notes": ["In HSE06's charge +3 the passivant has left the vacancy's neighbours, and bonds only to N290 and N253. That charge's energies and levels are those of the open vacancy with the passivant beside it.", "In HSE06's charge +2 the passivant has left the vacancy's neighbours, and bonds only to N290 and N253. That charge's energies and levels are those of the open vacancy with the passivant beside it.", "The lone interstitial: In HSE06's charge +1 it brings the new bonds N5–Ga50 and N65–H293.", "In HSE06 the valence band of amorphous Si₃N₄ reaches into the gap of GaN, to 0.54 eV, so a level or a Fermi level under that lies in that band.", "With the passivant: In charge +3 it lies 0.4 Å into the amorphous Si₃N₄ from interface 1, the Ga face, (0001), of GaN under Si₃N₄.", "With the passivant: In charge +2 it lies 0.4 Å into the amorphous Si₃N₄ from interface 1, the Ga face, (0001), of GaN under Si₃N₄.", "With the passivant: In charge +1 it lies 0.4 Å into the GaN from interface 1, the Ga face, (0001), of GaN under Si₃N₄.", "With the passivant: In charge 0 it lies 0.4 Å into the GaN from interface 1, the Ga face, (0001), of GaN under Si₃N₄.", "With the passivant: At a level outside the gap of GaN, one of the two charges would in time give its carrier to those bands. It stays at the defect here, since this thin cell's gap is wider or its own atoms hold it."], "conventions": "Edges, levels and orbitals count from each functional's own valence edge of GaN, where that layer comes nearest to the bare defect, though a lone interstitial inside that layer counts from the edge at its own place. A built-in field makes that edge vary with depth, which moves any energy that changes the charge. A binding energy is what it takes to remove the passivant, and a reaction energy is negative where passivation gives energy off. An energy at an edge or at mid-gap has the Fermi level there in GaN, and each defect in its lowest held charge. Atoms keep their numbers in the clean stack, added ones follow those, and z runs across the layers. Each near atom is at its periodic image nearest the defect, so a bond may cross the cell's edge. An IAO charge is an atom's charge in our DFT code's intrinsic atomic orbitals.", "band_edges_eV": {"HSE06": {"GaN": {"valence": 0.0, "conduction": 3.21}, "amorphous Si₃N₄": {"valence": 0.54, "conduction": 4.98}}, "HISS": {"GaN": {"valence": 0.0, "conduction": 4.06}, "amorphous Si₃N₄": {"valence": 0.44, "conduction": 5.71}}, "TASK": {"GaN": {"valence": 0.0, "conduction": 3.11}, "amorphous Si₃N₄": {"valence": 0.62, "conduction": 5.13}}, "r²SCAN": {"GaN": {"valence": 0.0, "conduction": 2.36}, "amorphous Si₃N₄": {"valence": 0.6, "conduction": 4.15}}, "G₀W₀ from HSE06, in the bulk crystal, on HSE06's scale, with no like correction to the defect's levels": {"known_error": "G₀W₀'s edges aren't shown to be better than the hybrids'. It has no vertex terms or vibrations, its gap of Si is 1.41 eV, or 26% over the 1.12 measured at room temperature, and a start from r²SCAN made seven crystals' gaps 6 to 15% narrower.", "GaN": {"valence": -0.8, "conduction": 3.11}}}, "binding_energy_eV": {"against 2 free H atoms": {"with both in charge +3": {"HSE06": 7.35, "HISS": 7.31, "r²SCAN": 7.34}, "with both in charge +2": {"HSE06": 5.73, "HISS": 5.62, "r²SCAN": 5.77}, "with both in charge +1": {"HSE06": 4.26, "HISS": 4.33, "r²SCAN": 4.44}, "with both in charge 0": {"HSE06": 3.75, "HISS": 3.79, "r²SCAN": 3.91}, "with both in charge −1": {"HSE06": 3.6, "HISS": 3.76, "r²SCAN": 3.77}, "at the valence edge": {"HSE06": 7.35, "HISS": 7.31, "r²SCAN": 7.14}, "at mid-gap": {"HSE06": 5.03, "HISS": 4.97, "r²SCAN": 4.78}, "at the conduction edge": {"HSE06": 4.05, "HISS": 3.76, "r²SCAN": 4.44}}, "against 2 separate atoms of interstitial H, as found at one place 4.9 Å into the GaN": {"at the valence edge, where HSE06 gives that the charge +1": {"HSE06": -0.08}, "at the conduction edge, where HSE06 gives that the charge +1": {"HSE06": 3.04, "r²SCAN": 2.89}}}, "reaction_energy_at_mid-gap_eV": {"exchanging atoms with H₂ molecules": {"HSE06": -0.5, "HISS": -0.45, "r²SCAN": -0.11}}, "effect on the gap of GaN": {"bare, it has a deep level in the gap; with the passivant, it has a deep level in the gap, but in charge +3 the passivant has left the vacancy": ["HSE06", "HISS", "TASK", "r²SCAN"]}, "lowest_held_charges_as_the_Fermi_level_rises_through_that_gap": {"bare": {"HSE06": ["+3", "+1", "0", "−1"], "HISS": ["+3", "+1", "0", "−1"], "TASK": ["+1", "0", "−1"], "r²SCAN": ["+1", "0"]}, "passivated": {"HSE06": ["+3", "+1"], "HISS": ["+3", "+1", "−1"], "TASK": ["+3", "+1", "−1"], "r²SCAN": ["+3", "+1"]}}, "charge_transition_levels_eV": {"bare": {"+3/+2, which are never the lowest together in HSE06": {"HSE06": 0.53, "HISS": 0.94, "TASK": 0.04, "r²SCAN": -0.06}, "+3/+1": {"HSE06": 0.44, "HISS": 0.86, "TASK": -0.08, "r²SCAN": -0.1}, "+2/+1, which are never the lowest together in HSE06": {"HSE06": 0.36, "HISS": 0.78, "TASK": -0.2, "r²SCAN": -0.14}, "+1/0": {"HSE06": 3.02, "HISS": 3.54, "TASK": 2.6, "r²SCAN": 2.36}, "0/−1": {"HSE06": 3.2, "HISS": 3.72, "TASK": 2.79, "r²SCAN": 2.62}}, "passivated": {"+3/+2, which are never the lowest together in HSE06": {"HSE06": 2.15, "HISS": 2.62, "TASK": 1.71, "r²SCAN": 1.51}, "+3/+1": {"HSE06": 1.99, "HISS": 2.35, "TASK": 1.41, "r²SCAN": 1.35}, "+2/+1, which are never the lowest together in HSE06": {"HSE06": 1.83, "HISS": 2.07, "TASK": 1.11, "r²SCAN": 1.19}, "+1/0, which are never the lowest together in HSE06": {"HSE06": 3.53, "HISS": 4.09, "TASK": 3.21, "r²SCAN": 2.89}, "+1/−1": {"HSE06": 3.44, "HISS": 3.92, "TASK": 2.99, "r²SCAN": 2.83}, "0/−1, which are never the lowest together in HSE06": {"HSE06": 3.35, "HISS": 3.75, "TASK": 2.76, "r²SCAN": 2.77}}}, "agreement_of_the_functionals": {"spread_of_the_binding_energy_at_mid-gap": "0.25 eV, or 5% of HSE06's binding energy", "all_give_the_reaction_with_the_elements_one_sign": true}, "bare_at_mid-gap_in_HSE06": [{"charge": "+1", "net_spin_moment_mu_B": 0, "atoms": [{"atom": "Ga118", "bonds_angstrom": {"N102": 1.932, "N101": 1.938, "N104": 1.939}, "bond_angles_degrees": [109.3, 109.6, 111.1], "iao_charge": 0.65, "iao_charge_in_the_clean_stack": 0.85}, {"atom": "Ga147", "bonds_angstrom": {"N238": 1.904, "N131": 1.925, "N134": 1.932}, "bond_angles_degrees": [104.8, 112.1, 114.0], "iao_charge": 0.66, "iao_charge_in_the_clean_stack": 0.84}, {"atom": "Ga146", "bonds_angstrom": {"N243": 1.911, "N128": 1.919, "N130": 1.941}, "bond_angles_degrees": [107.3, 107.9, 117.5], "iao_charge": 0.71, "iao_charge_in_the_clean_stack": 0.86}, {"atom": "Ga149", "bonds_angstrom": {"N253": 1.868, "N135": 1.902, "N123": 1.912}, "bond_angles_degrees": [108.9, 113.0, 116.9], "iao_charge": 0.76, "iao_charge_in_the_clean_stack": 0.84}], "distances_across_the_defect_angstrom": {"Ga118–Ga147": 3.03, "Ga147–Ga146": 3.06, "Ga118–Ga146": 3.09, "Ga118–Ga149": 3.25, "Ga147–Ga149": 3.25, "Ga146–Ga149": 3.33}, "largest_move_of_a_host_atom_angstrom": {"within 5 Å": 0.14, "beyond": 0.04}, "localised_orbitals": [{"eV": -0.24, "spin": "both", "filling": 1.0, "share_on_the_near_atoms": 0.43, "largest_shares": {"Ga118": 0.07, "Ga147": 0.06, "Ga146": 0.06, "N238": 0.04}}, {"eV": 3.4, "spin": "both", "filling": 0.0, "share_on_the_near_atoms": 0.63, "largest_shares": {"Ga149": 0.17, "Ga146": 0.12, "N135": 0.06, "Ga147": 0.05}}, {"eV": 4.0, "spin": "both", "filling": 0.0, "share_on_the_near_atoms": 0.73, "largest_shares": {"Ga147": 0.21, "Ga146": 0.1, "Ga149": 0.09, "Ga118": 0.07}}, {"eV": 4.21, "spin": "both", "filling": 0.0, "share_on_the_near_atoms": 0.61, "largest_shares": {"Ga118": 0.2, "Ga146": 0.09, "Ga147": 0.06, "N104": 0.04}}], "included_correction_for_periodic_images_eV": 0.11}], "passivated_in_HSE06": [{"charge": "+3", "net_spin_moment_mu_B": 0, "atoms": [{"atom": "H293", "bonds_angstrom": {"N290": 1.045}, "iao_charge": 0.31}, {"atom": "H294", "bonds_angstrom": {"N253": 1.024}, "iao_charge": 0.32}, {"atom": "Ga118", "bonds_angstrom": {"N102": 1.895, "N104": 1.902, "N101": 1.902}, "bond_angles_degrees": [113.9, 114.0, 115.9], "iao_charge": 0.76, "iao_charge_in_the_clean_stack": 0.85}, {"atom": "Ga147", "bonds_angstrom": {"N134": 1.907, "N131": 1.913, "N238": 1.914}, "bond_angles_degrees": [103.9, 113.3, 116.1], "iao_charge": 0.7, "iao_charge_in_the_clean_stack": 0.84}, {"atom": "Ga146", "bonds_angstrom": {"N130": 1.916, "N128": 1.933, "N243": 1.968}, "bond_angles_degrees": [106.9, 107.5, 111.8], "iao_charge": 0.67, "iao_charge_in_the_clean_stack": 0.86}, {"atom": "Ga149", "bonds_angstrom": {"N123": 1.909, "N135": 1.914, "N253": 2.007}, "bond_angles_degrees": [101.0, 108.2, 115.4], "iao_charge": 0.68, "iao_charge_in_the_clean_stack": 0.84}], "distances_across_the_defect_angstrom": {"Ga147–Ga146": 3.08, "Ga146–Ga149": 3.12, "Ga118–Ga146": 3.13, "Ga147–Ga149": 3.16, "Ga118–Ga149": 3.2, "Ga118–Ga147": 3.23}, "new_bonds_angstrom": {"N253–H294": 1.02, "N290–H293": 1.05}, "largest_move_of_a_host_atom_angstrom": {"within 5 Å": 0.24, "beyond": 0.12}, "localised_orbitals": [{"eV": 2.55, "spin": "both", "filling": 0.0, "share_on_the_near_atoms": 0.58, "largest_shares": {"Ga149": 0.21, "Ga146": 0.15, "N135": 0.06, "Ga147": 0.05}}, {"eV": 3.11, "spin": "both", "filling": 0.0, "share_on_the_near_atoms": 0.57, "largest_shares": {"Ga147": 0.25, "Ga146": 0.1, "Ga149": 0.1, "N134": 0.06}}, {"eV": 3.27, "spin": "both", "filling": 0.0, "share_on_the_near_atoms": 0.41, "largest_shares": {"Ga118": 0.17, "Ga146": 0.06, "Ga149": 0.06, "N104": 0.05}}], "included_correction_for_periodic_images_eV": 0.97, "near_atoms_angstrom": {"Ga146": [-0.09, -1.46, -0.46], "Ga147": [-1.01, 1.47, -0.39], "N243": [0.09, -1.31, 1.49], "N238": [-1.05, 1.13, 1.49], "Si198": [0.31, 0.29, 2.12], "Ga149": [2.07, 0.79, -0.44], "N253": [1.97, 0.73, 1.56], "H293": [-1.77, -1.35, 1.5], "N128": [-1.84, -2.12, -0.97], "N131": [-2.74, 0.92, -1.0], "Ga118": [0.31, 0.24, -3.06], "N130": [1.2, -2.75, -1.04], "H294": [2.18, 1.67, 1.89], "N290": [-2.78, -1.11, 1.54], "Si200": [-2.55, 0.55, 2.15], "Si208": [1.13, -2.55, 1.99], "N134": [-0.57, 3.25, -0.92], "N123": [3.38, -0.48, -1.01], "N135": [2.52, 2.62, -0.73], "N101": [-0.13, -1.55, -3.54], "N102": [-1.01, 1.51, -3.52], "Ga150": [1.1, 3.92, -0.21], "N104": [2.09, 0.79, -3.47], "H158": [-1.48, -3.79, 2.04], "Si214": [-3.49, -2.59, 2.34], "N157": [-2.45, -4.01, 1.79]}}, {"charge": "+2", "net_spin_moment_mu_B": 1, "atoms": [{"atom": "H293", "bonds_angstrom": {"N290": 1.048}, "iao_charge": 0.31}, {"atom": "H294", "bonds_angstrom": {"N253": 1.024}, "iao_charge": 0.32}, {"atom": "Ga118", "bonds_angstrom": {"N102": 1.93, "N101": 1.933, "N104": 1.95, "Ga146": 2.842}, "bond_angles_degrees": [75.9, 107.1, 112.3, 112.6, 121.5, 123.1], "iao_charge": 0.67, "iao_charge_in_the_clean_stack": 0.85}, {"atom": "Ga147", "bonds_angstrom": {"N134": 1.933, "N238": 1.938, "N131": 1.971}, "bond_angles_degrees": [100.0, 108.8, 114.3], "iao_charge": 0.64, "iao_charge_in_the_clean_stack": 0.84}, {"atom": "Ga146", "bonds_angstrom": {"N130": 1.938, "N128": 1.952, "N243": 2.028, "Ga118": 2.842}, "bond_angles_degrees": [95.1, 99.5, 102.1, 107.4, 109.8, 139.2], "iao_charge": 0.59, "iao_charge_in_the_clean_stack": 0.86}, {"atom": "Ga149", "bonds_angstrom": {"N135": 1.925, "N123": 1.967, "N253": 2.027}, "bond_angles_degrees": [103.3, 104.6, 112.2], "iao_charge": 0.57, "iao_charge_in_the_clean_stack": 0.84}], "distances_across_the_defect_angstrom": {"Ga118–Ga146": 2.84, "Ga147–Ga149": 2.94, "Ga147–Ga146": 2.95, "Ga118–Ga147": 3.03, "Ga146–Ga149": 3.16, "Ga118–Ga149": 3.16}, "new_bonds_angstrom": {"Ga118–Ga146": 2.84, "N253–H294": 1.02, "N290–H293": 1.05}, "largest_move_of_a_host_atom_angstrom": {"within 5 Å": 0.26, "beyond": 0.14}, "hirshfeld_spins": {"Ga149": 0.22, "Ga146": 0.15, "Ga118": 0.09, "Ga147": 0.08}, "hyperfine_couplings_MHz": [{"atom": "Ga149", "isotope": "Ga-69", "isotropic": 1632.5, "principal_values": [1574.0, 1578.6, 1745.0]}, {"atom": "Ga146", "isotope": "Ga-69", "isotropic": 1068.5, "principal_values": [1029.6, 1032.7, 1143.2]}, {"atom": "Ga118", "isotope": "Ga-69", "isotropic": 306.0, "principal_values": [284.2, 285.8, 348.0]}, {"atom": "Ga147", "isotope": "Ga-69", "isotropic": -17.8, "principal_values": [-39.1, -29.2, 14.9]}], "localised_orbitals": [{"eV": 1.6, "spin": "up", "filling": 1.0, "share_on_the_near_atoms": 0.66, "largest_shares": {"Ga149": 0.21, "Ga146": 0.15, "Ga118": 0.09, "Ga147": 0.08}}, {"eV": 2.87, "spin": "down", "filling": 0.0, "share_on_the_near_atoms": 0.6, "largest_shares": {"Ga149": 0.19, "Ga146": 0.14, "Ga118": 0.08, "Ga147": 0.07}}, {"eV": 3.46, "spin": "up", "filling": 0.0, "share_on_the_near_atoms": 0.41, "largest_shares": {"Ga147": 0.14, "Ga118": 0.08, "Ga149": 0.06, "Ga146": 0.05}}, {"eV": 3.63, "spin": "up", "filling": 0.0, "share_on_the_near_atoms": 0.36, "largest_shares": {"Ga147": 0.1, "Ga149": 0.09, "Ga146": 0.07, "Ga118": 0.05}}], "included_correction_for_periodic_images_eV": 0.45}, {"charge": "+1", "net_spin_moment_mu_B": 0, "atoms": [{"atom": "H293", "bonds_angstrom": {"N243": 1.031}, "iao_charge": 0.3}, {"atom": "H294", "bonds_angstrom": {"Ga149": 1.646, "Ga147": 1.733}, "bond_angles_degrees": [161.0], "iao_charge": -0.18}, {"atom": "Ga118", "bonds_angstrom": {"N101": 1.959, "N102": 1.964, "N104": 1.984, "Ga146": 2.564}, "bond_angles_degrees": [78.2, 103.0, 111.1, 111.7, 123.9, 125.3], "iao_charge": 0.59, "iao_charge_in_the_clean_stack": 0.85}, {"atom": "Ga147", "bonds_angstrom": {"H294": 1.733, "N238": 1.894, "N134": 1.907, "N131": 1.927}, "bond_angles_degrees": [86.6, 94.7, 104.6, 114.1, 121.0, 136.5], "iao_charge": 0.79, "iao_charge_in_the_clean_stack": 0.84}, {"atom": "Ga146", "bonds_angstrom": {"N130": 1.951, "N128": 1.953, "N243": 2.233, "Ga118": 2.564}, "bond_angles_degrees": [97.1, 101.3, 102.7, 105.2, 107.9, 139.7], "iao_charge": 0.51, "iao_charge_in_the_clean_stack": 0.86}, {"atom": "Ga149", "bonds_angstrom": {"H294": 1.646, "N253": 1.875, "N135": 1.898, "N123": 1.937}, "bond_angles_degrees": [91.1, 94.8, 111.3, 113.9, 117.0, 126.0], "iao_charge": 0.77, "iao_charge_in_the_clean_stack": 0.84}], "distances_across_the_defect_angstrom": {"Ga118–Ga146": 2.56, "Ga147–Ga146": 3.14, "Ga118–Ga147": 3.21, "Ga147–Ga149": 3.33, "Ga146–Ga149": 3.38, "Ga118–Ga149": 3.42}, "new_bonds_angstrom": {"Ga118–Ga146": 2.56, "Ga147–H294": 1.73, "Ga149–H294": 1.65, "N243–H293": 1.03}, "largest_move_of_a_host_atom_angstrom": {"within 5 Å": 0.44, "beyond": 0.12}, "localised_orbitals": [{"eV": 0.7, "spin": "both", "filling": 1.0, "share_on_the_near_atoms": 0.66, "largest_shares": {"Ga146": 0.22, "Ga118": 0.15, "H294": 0.11, "N101": 0.09}}, {"eV": 3.97, "spin": "both", "filling": 0.0, "share_on_the_near_atoms": 0.43, "largest_shares": {"Ga147": 0.1, "H294": 0.08, "Ga149": 0.07, "Ga146": 0.04}}, {"eV": 4.54, "spin": "both", "filling": 0.0, "share_on_the_near_atoms": 0.45, "largest_shares": {"Ga146": 0.1, "Ga118": 0.09, "H294": 0.05, "N243": 0.04}}], "included_correction_for_periodic_images_eV": 0.12}, {"charge": "0", "net_spin_moment_mu_B": 1, "atoms": [{"atom": "H293", "bonds_angstrom": {"N243": 1.03}, "iao_charge": 0.3}, {"atom": "H294", "bonds_angstrom": {"Ga149": 1.638, "Ga147": 1.687}, "bond_angles_degrees": [164.5], "iao_charge": -0.15}, {"atom": "Ga118", "bonds_angstrom": {"N101": 1.989, "N104": 1.998, "N102": 1.998, "Ga146": 2.502}, "bond_angles_degrees": [79.9, 102.4, 107.4, 111.3, 122.9, 128.2], "iao_charge": 0.56, "iao_charge_in_the_clean_stack": 0.85}, {"atom": "Ga147", "bonds_angstrom": {"H294": 1.687, "N238": 1.939, "N131": 1.946, "N134": 1.969}, "bond_angles_degrees": [85.6, 96.4, 105.9, 111.5, 114.7, 141.6], "iao_charge": 0.62, "iao_charge_in_the_clean_stack": 0.84}, {"atom": "Ga146", "bonds_angstrom": {"N128": 1.982, "N130": 1.995, "N243": 2.217, "Ga118": 2.502}, "bond_angles_degrees": [96.3, 100.4, 101.9, 104.5, 107.3, 141.2], "iao_charge": 0.47, "iao_charge_in_the_clean_stack": 0.86}, {"atom": "Ga149", "bonds_angstrom": {"H294": 1.638, "N253": 1.922, "N135": 1.938, "N123": 1.96}, "bond_angles_degrees": [91.4, 93.3, 107.5, 110.4, 116.2, 134.0], "iao_charge": 0.65, "iao_charge_in_the_clean_stack": 0.84}], "distances_across_the_defect_angstrom": {"Ga118–Ga146": 2.5, "Ga147–Ga146": 2.98, "Ga118–Ga147": 3.15, "Ga118–Ga149": 3.21, "Ga146–Ga149": 3.21, "Ga147–Ga149": 3.29}, "new_bonds_angstrom": {"Ga118–Ga146": 2.5, "Ga147–H294": 1.69, "Ga149–H294": 1.64, "N243–H293": 1.03}, "largest_move_of_a_host_atom_angstrom": {"within 5 Å": 0.45, "beyond": 0.11}, "hirshfeld_spins": {"Ga147": 0.19, "Ga149": 0.15, "Ga146": 0.09, "Ga118": 0.07}, "hyperfine_couplings_MHz": [{"atom": "Ga147", "isotope": "Ga-69", "isotropic": 1580.9, "principal_values": [1525.4, 1528.2, 1689.2]}, {"atom": "Ga149", "isotope": "Ga-69", "isotropic": 1029.7, "principal_values": [988.6, 991.1, 1109.6]}, {"atom": "Ga118", "isotope": "Ga-69", "isotropic": 182.0, "principal_values": [164.9, 171.6, 209.5]}, {"atom": "Ga146", "isotope": "Ga-69", "isotropic": -66.2, "principal_values": [-89.3, -75.3, -34.1]}], "localised_orbitals": [{"eV": 1.13, "spin": "up", "filling": 1.0, "share_on_the_near_atoms": 0.68, "largest_shares": {"Ga146": 0.2, "Ga118": 0.14, "H294": 0.13, "N101": 0.09}}, {"eV": 1.25, "spin": "down", "filling": 1.0, "share_on_the_near_atoms": 0.68, "largest_shares": {"Ga146": 0.21, "Ga118": 0.15, "H294": 0.13, "N101": 0.1}}, {"eV": 3.15, "spin": "up", "filling": 1.0, "share_on_the_near_atoms": 0.66, "largest_shares": {"Ga147": 0.15, "H294": 0.12, "Ga149": 0.11, "Ga146": 0.07}}, {"eV": 4.35, "spin": "down", "filling": 0.0, "share_on_the_near_atoms": 0.47, "largest_shares": {"Ga147": 0.1, "Ga149": 0.08, "H294": 0.08, "Ga146": 0.06}}, {"eV": 4.8, "spin": "up", "filling": 0.0, "share_on_the_near_atoms": 0.43, "largest_shares": {"Ga146": 0.1, "Ga118": 0.08, "H294": 0.05, "N243": 0.04}}], "included_correction_for_periodic_images_eV": -0.01}, {"charge": "−1", "net_spin_moment_mu_B": 0, "atoms": [{"atom": "H293", "bonds_angstrom": {"Ga146": 1.597, "Ga147": 1.825}, "bond_angles_degrees": [128.8], "iao_charge": -0.15}, {"atom": "H294", "bonds_angstrom": {"Ga118": 1.583}, "iao_charge": -0.16}, {"atom": "Ga118", "bonds_angstrom": {"H294": 1.583, "N101": 1.962, "N102": 1.962, "N104": 1.963}, "bond_angles_degrees": [89.6, 95.1, 107.1, 107.7, 119.4, 138.9], "iao_charge": 0.71, "iao_charge_in_the_clean_stack": 0.85}, {"atom": "Ga147", "bonds_angstrom": {"H293": 1.825, "N238": 1.946, "N134": 1.991, "N131": 2.105, "Ga149": 2.672}, "iao_charge": 0.5, "iao_charge_in_the_clean_stack": 0.84}, {"atom": "Ga146", "bonds_angstrom": {"H293": 1.597, "N243": 1.927, "N128": 1.932, "N130": 1.959}, "bond_angles_degrees": [86.0, 105.4, 109.8, 110.1, 122.2, 124.0], "iao_charge": 0.75, "iao_charge_in_the_clean_stack": 0.86}, {"atom": "Ga149", "bonds_angstrom": {"N253": 1.949, "N135": 1.969, "N123": 2.11, "Ga147": 2.672}, "bond_angles_degrees": [95.1, 100.9, 101.3, 103.8, 106.5, 144.7], "iao_charge": 0.47, "iao_charge_in_the_clean_stack": 0.84}], "distances_across_the_defect_angstrom": {"Ga147–Ga149": 2.67, "Ga147–Ga146": 3.09, "Ga118–Ga149": 3.14, "Ga118–Ga147": 3.2, "Ga118–Ga146": 3.24, "Ga146–Ga149": 3.34}, "new_bonds_angstrom": {"Ga118–H294": 1.58, "Ga146–H293": 1.6, "Ga147–Ga149": 2.67, "Ga147–H293": 1.83}, "largest_move_of_a_host_atom_angstrom": {"within 5 Å": 0.27, "beyond": 0.08}, "localised_orbitals": [{"eV": 0.76, "spin": "both", "filling": 1.0, "share_on_the_near_atoms": 0.79, "largest_shares": {"H294": 0.18, "H293": 0.13, "N104": 0.09, "N123": 0.07}}, {"eV": 2.26, "spin": "both", "filling": 1.0, "share_on_the_near_atoms": 0.66, "largest_shares": {"Ga149": 0.2, "Ga147": 0.17, "N134": 0.07, "H294": 0.07}}], "included_correction_for_periodic_images_eV": 0.11}], "hydrogen's_vibrations_in_r²SCAN": {"charge": "+3", "stretches_with_only_that_bond's_atoms_moving_per_cm": [{"bond": "N253–H294", "length_angstrom": 1.027, "with_H": {"harmonic": 3345, "anharmonic_fundamental": 3181}, "with_D": {"harmonic": 2444, "anharmonic_fundamental": 2356}}], "harmonic_modes_of_its_H_with_all_other_atoms_held_per_cm": [957, 1062, 1090, 1312, 2812, 3241], "their_zero_point_energy_eV": {"H": 0.649, "D": 0.459}}, "higher_forms_with_the_passivant": {"charge +3": {"r²SCAN": [{"eV_higher": 0.06, "net_spin_moment_mu_B": 0, "new_bonds_angstrom": {"N243–H293": 1.04, "N253–H294": 1.03}}, {"eV_higher": 0.49, "net_spin_moment_mu_B": 0, "new_bonds_angstrom": {"Ga146–H294": 1.75, "N243–H293": 1.03}}, {"eV_higher": 0.63, "net_spin_moment_mu_B": 0, "new_bonds_angstrom": {"Ga146–H294": 1.85, "N290–H293": 1.06}}, {"eV_higher": 1.09, "net_spin_moment_mu_B": 0, "new_bonds_angstrom": {"Ga147–H294": 1.76, "N238–H293": 1.02}}, {"eV_higher": 1.8, "net_spin_moment_mu_B": 0, "new_bonds_angstrom": {"N104–H294": 1.02, "Ga108–H294": 1.85, "N253–H293": 1.03}, "broken_bonds_angstrom": {"N104–Ga108": 2.61}}, {"eV_higher": 3.71, "net_spin_moment_mu_B": 0, "new_bonds_angstrom": {"N102–H294": 1.03, "N104–H293": 1.02, "Ga108–H293": 1.88, "Ga118–Ga147": 2.78}, "broken_bonds_angstrom": {"N104–Ga108": 2.73}}]}, "charge +2": {"r²SCAN": [{"eV_higher": 0.32, "net_spin_moment_mu_B": 1, "new_bonds_angstrom": {"Ga147–H294": 1.83, "Ga149–H294": 1.73, "N243–H293": 1.03}}, {"eV_higher": 0.36, "net_spin_moment_mu_B": 1, "new_bonds_angstrom": {"Ga118–Ga147": 2.82, "N238–H293": 1.02, "N253–H294": 1.03}}, {"eV_higher": 0.45, "net_spin_moment_mu_B": 1, "new_bonds_angstrom": {"Ga118–H294": 1.94, "Ga146–H294": 1.65, "N243–H293": 1.03}}, {"eV_higher": 0.52, "net_spin_moment_mu_B": 1, "new_bonds_angstrom": {"Ga118–Ga146": 2.82, "H160–Si201": 1.83, "N238–H294": 1.02, "N243–H293": 1.03}}, {"eV_higher": 0.56, "net_spin_moment_mu_B": 1, "new_bonds_angstrom": {"Ga147–H294": 1.81, "Ga149–H294": 1.73, "N290–H293": 1.06}}, {"eV_higher": 1.09, "net_spin_moment_mu_B": 1, "new_bonds_angstrom": {"N104–H294": 1.01, "Ga118–Ga146": 2.58, "Ga118–Ga147": 2.67, "N253–H293": 1.03}, "broken_bonds_angstrom": {"N104–Ga118": 2.88}}, {"eV_higher": 3.13, "net_spin_moment_mu_B": 1, "new_bonds_angstrom": {"N102–H294": 1.03, "N104–H293": 1.02, "Ga116–H294": 1.89, "Ga118–Ga146": 2.65, "Ga118–Ga147": 2.58}, "broken_bonds_angstrom": {"N102–Ga116": 2.46, "N104–Ga118": 2.95}}]}, "charge +1": {"HSE06": [{"eV_higher": 0.1, "net_spin_moment_mu_B": 0, "new_bonds_angstrom": {"Ga118–H293": 1.75, "Ga146–H293": 1.68, "Ga147–H294": 1.77, "Ga149–H294": 1.66}}], "r²SCAN": [{"eV_higher": 0.03, "net_spin_moment_mu_B": 0, "new_bonds_angstrom": {"Ga118–H293": 1.73, "Ga146–H293": 1.67, "Ga147–H294": 1.76, "Ga149–H294": 1.66}}, {"eV_higher": 0.2, "net_spin_moment_mu_B": 0, "new_bonds_angstrom": {"Ga118–H294": 1.82, "Ga146–H293": 1.64, "Ga147–H293": 1.78, "Ga149–H294": 1.65}}, {"eV_higher": 0.58, "net_spin_moment_mu_B": 0, "new_bonds_angstrom": {"Ga118–Ga146": 2.58, "Ga147–Ga149": 2.64, "N253–H294": 1.03, "N290–H293": 1.06}}, {"eV_higher": 0.95, "net_spin_moment_mu_B": 0, "new_bonds_angstrom": {"Ga118–Ga146": 2.68, "Ga118–Ga147": 2.81, "Ga147–Ga149": 2.63, "H160–Si201": 1.82, "N238–H293": 1.02, "N253–H294": 1.03}}, {"eV_higher": 1.04, "net_spin_moment_mu_B": 0, "new_bonds_angstrom": {"Ga118–Ga146": 2.55, "Ga147–Ga149": 2.63, "H160–Si201": 1.81, "N238–H294": 1.02, "N243–H293": 1.03}}, {"eV_higher": 1.44, "net_spin_moment_mu_B": 0, "new_bonds_angstrom": {"N104–H294": 1.02, "Ga118–Ga146": 2.46, "Ga118–Ga147": 2.7, "Ga147–Ga149": 2.74, "N253–H293": 1.03}, "broken_bonds_angstrom": {"N104–Ga118": 2.96}}, {"eV_higher": 2.36, "net_spin_moment_mu_B": 0, "new_bonds_angstrom": {"N104–H293": 1.01, "Ga118–Ga146": 2.56, "Ga118–Ga147": 2.66, "N131–H294": 1.01, "Ga147–Ga149": 2.38}, "broken_bonds_angstrom": {"N104–Ga118": 2.99, "N131–Ga147": 3.04}}]}, "charge 0": {"HSE06": [{"eV_higher": 0.11, "net_spin_moment_mu_B": 1, "new_bonds_angstrom": {"Ga118–H294": 1.85, "Ga146–H294": 1.63, "Ga147–H293": 1.7, "Ga149–H293": 1.65}}], "r²SCAN": [{"eV_higher": 0.06, "net_spin_moment_mu_B": 1, "new_bonds_angstrom": {"Ga118–H294": 1.8, "Ga146–H294": 1.63, "Ga147–H293": 1.69, "Ga149–H293": 1.64}}, {"eV_higher": 0.13, "net_spin_moment_mu_B": 1, "new_bonds_angstrom": {"Ga118–H294": 1.7, "Ga146–H293": 1.62, "Ga147–H293": 1.77, "Ga149–H294": 1.66}}, {"eV_higher": 0.42, "net_spin_moment_mu_B": 1, "new_bonds_angstrom": {"Ga118–H294": 1.62, "Ga146–H294": 1.71, "Ga147–Ga149": 2.63, "N243–H293": 1.03}}, {"eV_higher": 0.94, "net_spin_moment_mu_B": 1, "new_bonds_angstrom": {"Ga118–H294": 1.74, "Ga146–H294": 1.69, "Ga147–Ga149": 2.57, "N238–H293": 1.01}}]}, "charge −1": {"HSE06": [{"eV_higher": 0.11, "net_spin_moment_mu_B": 0, "new_bonds_angstrom": {"Ga146–H293": 1.67, "Ga147–H293": 1.71, "Ga147–H294": 1.66, "Ga149–H294": 1.66}}], "r²SCAN": [{"eV_higher": 0.06, "net_spin_moment_mu_B": 0, "new_bonds_angstrom": {"Ga146–H293": 1.66, "Ga147–H293": 1.69, "Ga147–H294": 1.66, "Ga149–H294": 1.65}}, {"eV_higher": 0.13, "net_spin_moment_mu_B": 0, "new_bonds_angstrom": {"Ga146–H293": 1.65, "Ga146–H294": 1.72, "Ga147–H293": 1.78, "Ga149–H294": 1.63}}, {"eV_higher": 0.18, "net_spin_moment_mu_B": 0, "new_bonds_angstrom": {"Ga118–Ga146": 2.71, "Ga118–H293": 1.78, "Ga120–H293": 1.87, "Ga147–H294": 1.68, "Ga149–H294": 1.62}}, {"eV_higher": 0.33, "net_spin_moment_mu_B": 0, "new_bonds_angstrom": {"Ga118–Ga146": 2.43, "Ga146–H294": 1.55, "Ga147–Ga149": 2.62, "Ga147–H294": 1.81, "N243–H293": 1.02}, "broken_bonds_angstrom": {"Ga146–N243": 2.9}}, {"eV_higher": 0.42, "net_spin_moment_mu_B": 0, "new_bonds_angstrom": {"Ga118–Ga146": 2.52, "Ga146–Ga147": 2.72, "Ga147–H294": 1.62, "Ga149–H294": 1.63, "N243–H293": 1.03}}]}}, "charges_tried_and_not_held_with_the_passivant": {"HSE06": {"−2": "an electron lay in the stack's own empty states, wholly or in part"}, "r²SCAN": {"−2": "an electron lay in the stack's own empty states, wholly or in part"}}, "run_times": ["r²SCAN relaxation in our DFT code, 51 runs (291 to 293 atoms): 60 to 1,066 s each on 16 vCPUs (AMD EPYC, Intel Xeon).", "search of the defect's forms with the learned potential PET-MAD, 6 runs (291 to 293 atoms): 364 to 725 s each on 16 vCPUs (AMD EPYC, Intel Xeon).", "r²SCAN single point with a search for lower states in our DFT code, 9 runs (291 to 293 atoms): 124 to 408 s each on 16 vCPUs (AMD EPYC, Intel Xeon).", "r²SCAN rough single points on the proposed forms in our DFT code, 22 runs (291 to 293 atoms): 50 to 339 s each on 16 vCPUs (AMD EPYC, AMD EPYC 9755, AMD EPYC 9R45, Intel Xeon).", "relaxations with a learned potential, and not DFT, 27 runs (291 to 293 atoms): 4 to 18 s each on one shared H100.", "HSE06 relaxation in our DFT code, 4 runs (291 to 292 atoms): 368 to 636 s each on 16 vCPUs (AMD EPYC, Intel Xeon).", "HSE06 single point with a search for lower states in our DFT code (292 atoms): 599 s on 32 vCPUs (AMD EPYC).", "HSE06 relaxation in our DFT code, 2 runs (291 atoms): 644 to 842 s each on 32 vCPUs (Intel Xeon).", "HSE06 relaxation in our DFT code (291 atoms): 27 s on one H200.", "HSE06 single point with a search for lower states in our DFT code, 5 runs (291 atoms): 36 to 47 s each on one H200.", "r²SCAN relaxation in our DFT code, 63 runs (291 to 293 atoms): 11 to 28 s each on one H100.", "r²SCAN single point with a search for lower states in our DFT code, 8 runs (293 atoms): 12 to 29 s each on one H100.", "HSE06 relaxation in our DFT code, 12 runs (293 atoms): 15 to 33 s each on one H100.", "HSE06 single point with a search for lower states in our DFT code, 8 runs (293 atoms): 39 to 46 s each on one H100.", "HISS single point with a search for lower states in our DFT code, 5 runs (291 atoms): 49 to 59 s each on one H200.", "HISS single point with a search for lower states in our DFT code (292 atoms): 620 s on 32 vCPUs (AMD EPYC).", "TASK single point with a search for lower states in our DFT code, 6 runs (291 to 292 atoms): 135 to 681 s each on 16 vCPUs (AMD EPYC, Intel Xeon).", "HISS single point with a search for lower states in our DFT code, 5 runs (293 atoms): 53 to 97 s each on one H100.", "TASK single point with a search for lower states in our DFT code, 5 runs (293 atoms): 13 to 18 s each on one H100.", "r²SCAN displacements of hydrogen in our DFT code (293 atoms): 641 s on 16 vCPUs (AMD EPYC)."]}